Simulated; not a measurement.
{"formula": "Li3Sr2MoO6", "space_group": "C2/m", "property": "refractive index and optical absorption", "method": {"name": "r²SCAN+U by independent particles, moved to HSE06's gap, without excitons, local fields, phonons or spin–orbit coupling", "program": "dft", "known_error": "We have no test on magnets, and in our tests on 54 other crystals with direct gaps over 1.2 eV, it missed the refractive index measured below the gap by 3% on average."}, "notes": ["In a magnet one shift for all transitions is crude, and those within an ion's own shell, which colour many such crystals, are missing.", "The onsets share the error of HSE06's gap. In our one test on a magnet of a 4d or 5d metal HSE06's gap was about 2 eV wider than the measured one, and in 44 magnetic insulators of 3d metals it missed by 0.7 eV on average.", "The remaining notes are on the crystal's structure and ground state.", "The gap in r²SCAN+U may be too narrow, but a U on Mo or W can also open a gap in a crystal that is really a metal.", "r²SCAN+U can choose the wrong magnetic order, or give one to a crystal that really has none.", "A U can give moments to a compound with one d electron that really has none, as it does the metal SrVO₃, and VO₂, whose ions really pair."], "caution": "Some of these results are doubtful; see the notes after them.", "structure": {"cell": {"a": 5.714, "b": 10.746, "c": 5.203, "beta": 109.07}, "sites": [["Li", "2a", 0, 0, 0], ["Li", "4g", 0, 0.3916, 0], ["Sr", "4h", 0, 0.1718, 0.5], ["Mo", "2d", 0, 0.5, 0.5], ["O", "4i", 0.2732, 0, 0.7302], ["O", "8j", 0.2029, 0.3706, 0.7436]], "relaxed_in": "r²SCAN+U (U = 2.7 eV on Mo)", "starting_structure": "a guess, made by putting other elements into a known structure and scaling its cell"}, "values": {"refractive_index_at_long_wavelengths": 1.98, "electronic_permittivity": 3.94, "refractive_index_at_589_nm": 2.04, "refractive_index_at_589_nm_by_polarisation": {"at 33° from c": 2.0, "at 56° from a": 2.04, "at 28° from b": 2.07}, "birefringence_at_long_wavelengths": 0.086, "birefringence_at_589_nm": 0.068, "abbe_number": null, "onset_of_direct_absorption_at_1_per_μm_eV": 2.07, "onset_above_band_gap_eV": 0.22, "onset_of_direct_absorption_at_10_per_μm_eV": 3.87, "direct_absorption_at_589_nm_per_μm": 1.1, "efficiency_of_an_ideal_solar_cell_0.5_μm_thick_by_direct_absorption_percent": 4.6}, "ground_state": {"method": "r²SCAN+U", "program": "dft", "energy_above_hull_meV_per_atom": 95, "magnetic_order": "antiferromagnetic"}, "notes_on_the_results": {"notes": ["Every transition is moved up by 0.39 eV, which makes the least direct gap 1.87 eV, as in HSE06. The band gap in HSE06 is 1.85 eV, and without phonons nothing is absorbed between the two.", "The transition across r²SCAN+U's least direct gap is forbidden or nearly so: its Kane energy 2|p|²/m is under 0.01 eV. No transition at that point up to 3.0 eV higher has a mean Kane energy of 1 eV.", "Some polarisation reaches 1 per μm at 2.01 eV, and each has done so by 3.34 eV. But they don't all reach it at once until 3.88 eV.", "Up to 9 eV, the mean ε₂, smoothed by 0.1 eV, has peaks of 0.22 at 3.4 eV, 3.7 at 4.9 eV and 4.0 at 8.1 eV.", "Light of 589 nm lies above the direct gap, so the index there is the real part of a complex one, which we haven't tested and which can change fast with the wavelength. The mean index rises by 0.0510 from 656 to 486 nm, for an Abbe number of 20.2, which doesn't count, since the crystal absorbs at or near those wavelengths.", "Sunlight (AM1.5G) offers 18.4 mA/cm² above the band gap of 1.85 eV, of which a film 500 nm thick on a mirror, with no reflection at its front, absorbs 3.3. With only the radiative loss of a perfect absorber with that gap, a film's efficiency would be 4.6%.", "HSE06 can hold up moments and open a false gap in a compound of a 4d or 5d metal that is really a metal, as many ruthenates and molybdates are.", "The remaining notes are on the crystal's structure and ground state.", "The crystal's relaxation moved far from the starting structure."]}, "run_times": {"this_property": ["HSE06 single point with band energies, 2 runs (24 atoms, 24 k-points, bands at 4 k-points, spin-polarised): 1.7 to 3.3 min each on 16 vCPUs (Intel Xeon).", "PBEsol+U single point, 2 runs (24 atoms, 12 k-points, spin-polarised): 10 to 23 s each on 4 vCPUs (Intel Xeon).", "PBEsol+U search for the lowest filling of the orbitals (24 atoms, 12 k-points, spin-polarised, light settings): 2.3 min on 4 vCPUs (Intel Xeon).", "r²SCAN+U single point with independent-particle optics (24 atoms, 144 k-points, 177 bands, k·p interpolation between the k-points, spin-polarised): 2.1 min on 16 vCPUs (Intel Xeon).", "r²SCAN+U single point with independent-particle optics (24 atoms, 144 k-points, 1 k-point for the optics, 61 empty bands, spin-polarised): 2.7 min on 16 vCPUs (Intel Xeon).", "Together these used 2.8 vCPU-hours."]}}